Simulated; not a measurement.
{"formula": "CsCePdS3", "space_group": "P2_1/m", "property": "electric field gradients and quadrupole couplings", "method": {"name": "r²SCAN+rVV10", "program": "dft", "known_error": "In our tests on 74 crystals, 83 quadrupole couplings of various elements lay typically 10% from the measured ones, and within 25% four times in five, though small ones can be far off."}, "notes": ["The gradients are for atoms at rest. Vzz is the tensor's principal value of largest size. A coupling is the size of eQVzz/h, for the isotope's tabulated quadrupole moment Q (Stone, IAEA, INDC(NDS)-0833, 2021). A site's number counts its element's sites in the structure's order.", "Spin–orbit coupling is left out, which can move the gradients at and beside Ce. In our tests it moved some heavy elements' by next to nothing, and Bi's in Bi₂Se₃ by over half.", "The remaining notes are on the crystal's structure and ground state.", "r²SCAN leaves the 4f electron of trivalent Ce at the Fermi level, which can make an insulator a metal. A partly filled 4f shell has several states in r²SCAN, and a calculation can end in one that is up to 0.1 eV per atom above the lowest."], "caution": "Some of these results are doubtful; see the notes after them.", "values": {"sites": {"Cs": {"Vzz_1e21_V_per_m2": -6.94, "asymmetry": 0.54, "isotope": "133Cs", "quadrupole_coupling_size_MHz": 0.576, "highest_NQR_line_MHz": 0.12}, "Ce": {"Vzz_1e21_V_per_m2": null}, "Pd": {"Vzz_1e21_V_per_m2": null}, "S1": {"Vzz_1e21_V_per_m2": 5.41, "asymmetry": 0.04, "Vzz_axis": "towards a neighbouring Pd", "isotope": "33S", "quadrupole_coupling_size_MHz": 9.08, "highest_NQR_line_MHz": 4.54}, "S2": {"Vzz_1e21_V_per_m2": 0.4, "asymmetry": 0.43, "Vzz_axis": "at 90° to its shortest bond (to Ce)", "isotope": "33S", "quadrupole_coupling_size_MHz": 0.678, "highest_NQR_line_MHz": 0.349}, "S3": {"Vzz_1e21_V_per_m2": -11.7, "asymmetry": 0.14, "Vzz_axis": "at 76° to its shortest bond (to Pd)", "isotope": "33S", "quadrupole_coupling_size_MHz": 19.7, "highest_NQR_line_MHz": 9.89}}}, "structure": {"cell": {"a": 9.058, "b": 4.135, "c": 9.677, "beta": 110.61}, "sites": [["Cs", "2e", 0.2172, 0.25, 0.253], ["Ce", "2e", 0.6881, 0.25, 0.1529], ["Pd", "2e", 0.0893, 0.25, 0.5802], ["S", "2e", 0.1261, 0.25, 0.8623], ["S", "2e", 0.5221, 0.25, 0.8507], ["S", "2e", 0.8023, 0.25, 0.4526]], "relaxed_in": "r²SCAN+rVV10", "starting_structure": "a calculated one from the Alexandria database"}, "ground_state": {"method": "r²SCAN+rVV10", "program": "dft", "energy_above_hull_meV_per_atom": 89, "magnetic_order": "none"}, "notes_on_the_results": {"notes": ["In 10²¹ V/m², Vzz comes out as +8.76 (asymmetry 0.36) at Ce. That isn't given as a value, since the f shell may be partly filled, and this calculation can't be relied on for which of its orbitals are filled.", "In 10²¹ V/m², Vzz comes out as −10.4 (asymmetry 0.96) at Pd. That isn't given as a value, since it's what is left of large parts that cancel, on which our codes have disagreed.", "By Löwdin's projections, S1's p orbital along the axis of Vzz holds 1.51 electrons, and the two across it 1.54 each on average; S2's p orbital along the axis of Vzz holds 1.53 electrons, and the two across it 1.54 each on average; S3's p orbital along the axis of Vzz holds 1.61 electrons, and the two across it 1.44 each on average. These counts move charge from anions to cations, so they compare only between sites with like neighbours, and to about 0.03 electron. In our tests an imbalance of under 0.2 electron followed the gradient poorly.", "At Cs, a coarser mesh of k-points may change the gradient by up to a quarter, or by 0.04 × 10²¹ V/m² where it is small.", "Where the asymmetry is near 1, Vzz's sign and axis say little."]}, "run_times": {"this_property": ["r²SCAN+rVV10 single point with electric field gradients, 2 runs (12 atoms): 40 s (270 k-points) and 2.0 min (560 k-points) on 16 vCPUs.", "r²SCAN+rVV10 single point (12 atoms, 270 k-points): 71 s on 16 vCPUs (Intel Xeon).", "Together these used 62 vCPU-minutes."]}}